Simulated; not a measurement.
{"fragment": "star-C4", "formula": "C4", "abbreviations": {"star-C4": "three bare carbon atoms around a fourth, C4"}, "face": "NiSi(111)", "about": "Part of a survey of atoms and small clusters of C, B, Si and P, some with N or O, which a precursor or co-reactant might leave in the thermal atomic layer deposition of NiSi on itself. The slab was cut from the crystal at rev-vdW-DF2's lattice (a = 5.156, b = 3.364, c = 5.600 Å), and is 8.2 Å thick, with its lowest 57% of atoms held and Ni and Si outermost. In rev-vdW-DF2 it had the lowest surface energy, by only 1 to 3%, of 39 endings of 9 low-index faces that aren't polar, each in its smallest cell, at chemical potentials midway between those of the film's equilibria with its two neighbouring solids. In rev-vdW-DF2's tests of this slab with Cl, CO and an adatom, a finer k-mesh than the energies' moved an energy of adsorption by up to 0.01 eV (0.8%), a wider cell (where the site was the same) by 0.009 eV (0.7%), and more held layers by 0.03 eV (2.3%), where the percentages are of those energies' mean size.", "method": "Plane-wave PAW DFT. rev-vdW-DF2 made the structures and vibrations, from starts that learned potentials proposed, and r²SCAN+rVV10, optB88-vdW and RPBE are single points on those structures. optB88-vdW is close kin to rev-vdW-DF2, so their agreement shows little, and RPBE has no dispersion, so it binds large fragments too weakly. A star marks what is adsorbed. Each fragment is alone in its cell on a clean face, where a film that grows is crowded and rough. Energies are electronic, with no zero-point energy unless they say so. The slab is Ni42Si48, with its lowest 51 atoms held, in a cell of 1.16 nm² by 22.5 Å, with a dipole correction. Its k-mesh is 2×2 shifted for structures and 3×3 shifted for energies, which are extrapolated from a Gaussian smearing of 0.2 eV. Each energy had a search for lower electronic states. rev-vdW-DF2's also tested for a magnet, and the other methods have spin only where it found one. Free molecules and solids were relaxed in rev-vdW-DF2 too, in cells and meshes of their own, and each method has one cutoff for them and the slab. Atoms count as bonded within 1.22 times the sum of their covalent radii plus 0.1 Å, and hollows of different stacking aren't told apart. Wavenumbers are with the slab held still, so by the reduced mass the stretch of a bond to one of its atoms is too low, by up to about half where that atom is much the lighter.", "search": "The learned potential PET-MAD relaxed 112 starts, which were made by docking it at random sites. It then tried 64 changes to the lowest. Another learned potential relaxed 144 more starts. DFT relaxed 3 of the proposed structures.", "known_errors": ["Against 9 binding energies of H, O and small molecules on Ru, Rh and Ir, derived from measurements, the mean absolute error was 0.33 eV (29% of the mean size) in rev-vdW-DF2, 0.49 (43%) in r²SCAN+rVV10, 0.33 (29%) in optB88-vdW and 0.29 (25%) in RPBE. In rev-vdW-DF2, all of them were too strong. RPBE's error is mostly that of NH₃ and two alkanes, which it binds too weakly or not at all. In rev-vdW-DF2, 7 differences between them of over 0.2 eV (0.61 on average) were 25% off, and 100% had the right sign. So rev-vdW-DF2 missed our pass mark (0.2 eV and 25%, with differences under 50% off and 85% right in sign). Trends between faces are barely tested. No measured case had a halogen, a precursor or a large ligand, or was on Mo or a compound.", "No measured case had B, Si, P, a bare cluster or a C–C scission, and the error in an energy of formation grows with each atom.", "A random 75 early fragments were searched again, about three times as hard and from another seed. In rev-vdW-DF2 that found a state over 0.1 eV lower (3% of a mean formation energy) in 6 of them, by at most 0.8 eV. The larger ones among them had had about 50 to 65 starts on PET-MAD, where later ones have 112."], "first_starts_that_became_something_else_on_PET-MAD": {"CCCC*": 32, "cyclo[C(C)CC]*": 16}, "formation_energy_eV": {"reaction": "4 CH4(g) → star-C4* + 8 H2(g)", "rev-vdW-DF2": 8.1, "r²SCAN+rVV10": 8.66, "optB88-vdW": 8.14, "RPBE": 9.29, "range": "1.19 eV, 14% of their mean size (0.56 eV without RPBE)", "signs": "agree"}, "formation_energy_per_atom_eV": {"rev-vdW-DF2": 2.02, "r²SCAN+rVV10": 2.17, "optB88-vdW": 2.04, "RPBE": 2.32}, "in_rev-vdW-DF2": {"bonded": "C to 1 Ni and 2 Si; C to 1 Ni; C to 2 Ni and 1 Si; C to 2 Si", "bonds_to_the_slab_Å": {"C1–Si(s)": [1.88, 1.88], "C1–Ni(s)": [2.02], "C2–Ni(s)": [1.96], "C3–Si(s)": [1.84], "C3–Ni(s)": [1.91, 2.12], "C4–Si(s)": [1.89, 1.9]}, "own_bonds_Å": {"C1–C2": 1.47, "C2–C3": 1.47, "C2–C4": 1.44}, "bader_charge_e": -3.94, "bader_charges_e": {"C1": -1.48, "C2": -0.03, "C3": -1.07, "C4": -1.36}, "work_function_eV": {"clean": 4.92, "with_it": 4.91}, "d_band_centre_of_the_bonded_atoms_when_clean_eV": -1.96, "largest_move_of_a_slab_atom_Å": 1.27, "wavenumbers_cm-1": "286 368 433 502 531 564 668 696 748 1020 1132 1173", "poses_and_their_eV_above_it_on_the_structures_mesh": [["C to 1 Ni and 2 Si; C to 1 Ni; C to 2 Ni and 1 Si; C to 2 Si", 0.0], ["C to 1 Ni and 2 Si (×2); C to 1 Ni; C to 1 Ni and 1 Si", 0.07], ["C to 3 Si; C to 1 Si; C to 1 Ni and 2 Si (×2)", 0.48]], "structure_Å": "C1 0.00 0.00 0.78; C2 0.72 1.27 0.94; C3 -0.02 2.50 0.65; C4 2.13 1.31 0.63; Si(s) 0.66 -1.43 -0.24; Ni(s) 0.14 1.07 -0.92; Si(s) -1.67 -0.24 -0.04; Si(s) -1.60 3.01 -0.15; Ni(s) 0.66 4.07 -0.20; Si(s) 2.65 3.00 -0.02; Si(s) 3.41 0.16 -0.18"}, "notes_on_the_results": {"doubts": ["It moves an atom of the slab by 1.27 Å, so it doesn't simply lie on the face as that was cut."]}, "run_times": ["a search for a fragment's poses with the learned potential PET-MAD (94 atoms): 479 s on 16 vCPUs (AMD EPYC).", "relaxations with a learned potential, and not DFT (94 atoms): 27 s on one shared H100.", "rev-vdW-DF2 relaxation of a slab, 4 runs (90 to 94 atoms): 40 to 124 s each on 16 vCPUs (AMD EPYC).", "rev-vdW-DF2 single point on a slab, with a search for lower electronic states, 4 runs (90 to 94 atoms): 17 to 558 s each on 16 vCPUs (AMD EPYC, Intel Xeon).", "r²SCAN+rVV10 single point on a slab, with a search for lower electronic states, 2 runs (90 to 94 atoms): 106 to 178 s each on 16 vCPUs (AMD EPYC).", "optB88-vdW single point on a slab, with a search for lower electronic states, 2 runs (90 to 94 atoms): 37 to 46 s each on 16 vCPUs (AMD EPYC).", "RPBE single point on a slab, with a search for lower electronic states, 2 runs (90 to 94 atoms): 27 to 44 s each on 16 vCPUs (AMD EPYC).", "rev-vdW-DF2 force constants of an adsorbate by finite differences in the DFT code (94 atoms): 343 s on 16 vCPUs (AMD EPYC)."]}